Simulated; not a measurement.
{"formula": "YAu2Zn4", "space_group": "P4_2/mnm", "property": "Mössbauer parameters", "of": {"nucleus": "197Au"}, "method": {"name": "r²SCAN", "program": "dft", "known_error": "Those of linear gold(I) were 11 to 38% too small, and those of square-planar gold(III) up to 1.9 mm/s off, most of all where the measured one is near zero."}, "notes": ["Spin–orbit coupling is left out, which can move the gradients at and beside Au. In our tests it moved some heavy elements' by next to nothing, and Bi's in Bi₂Se₃ by over half.", "The line was fitted to shifts from −1.47 to +2.45 mm/s, so one outside that range may be further off."], "structure": {"cell": {"a": 7.6, "c": 4.263}, "sites": [["Y", "2a", 0, 0, 0], ["Au", "4f", 0.2915, 0.2915, 0], ["Zn", "8i", 0.1455, 0.5971, 0]], "relaxed_in": "r²SCAN", "starting_structure": "a calculated one from the Alexandria database"}, "values": {"sites": {"Au": {"isomer_shift_mm_per_s": null, "quadrupole_splitting_mm_per_s": 2.18, "Vzz_1e21_V_per_m2": 19.6, "asymmetry": 0.55, "Vzz_axis": "at right angles to c"}}}, "ground_state": {"method": "r²SCAN", "program": "dft", "energy_above_hull_meV_per_atom": 19, "magnetic_order": "none"}, "notes_on_the_results": {"notes": ["The parameters are for atoms at rest. Velocities are for the γ ray of 77.3 keV. The splitting has the sign of eQVzz, for the ground level's tabulated quadrupole moment Q of +547 mb (Stone, IAEA, INDC(NDS)-0833, 2021).", "At Au the isomer shift comes out as +4.90 mm/s.", "By Löwdin's projections in the DFT code, Au's d orbitals hold 9.70 electrons, and dxy + dx²−y² − (dxz + dyz)/2 − dz² is 0.00, with z along the axis of Vzz. These counts move charge from anions to cations, so they compare only between sites with like neighbours, and to about 0.03 electron. A positive imbalance makes Vzz more positive, but uneven p orbitals, which aren't counted, often outweigh it.", "The isomer shift is against a source in Pt, from the density at the nucleus by a straight line that is fitted to the measured shifts of 12 sites. It misses those by nearly a fifth of their range, so the shift isn't given as a value."]}, "run_times": {"this_property": ["r²SCAN single point with electric field gradients (14 atoms, 720 k-points): 60 s on 4 vCPUs (Intel Xeon).", "r²SCAN single point with electric field gradients on a coarser k-mesh as a check (14 atoms, 350 k-points): 42 s on 4 vCPUs (Intel Xeon).", "r²SCAN single point (14 atoms, 350 k-points): 38 s on 4 vCPUs (AMD EPYC).", "Together these used 9.3 vCPU-minutes."]}}